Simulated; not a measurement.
{"fragment": "Mo((CH3)3CN)2Cl2", "formula": "MoC8H18N2Cl2", "covered_by": "O*, 20 in the cell, or 11.4 a nm²", "face": "Mo(110)", "about": "Part of a network of reactions for the thermal atomic layer deposition of Mo on itself. The slab was cut from the crystal at rev-vdW-DF2's lattice (a = 3.149 Å), and is 6.7 Å thick, with its lowest 50% of atoms held. In rev-vdW-DF2's tests of this slab with Cl, CO and an adatom, a finer k-mesh than the energies' moved an energy of adsorption by up to 0.03 eV (1.5%), a wider cell (where the site was the same) by 0.02 eV (0.8%), and more held layers by 0.02 eV (0.9%), where the percentages are of those energies' mean size. ", "method": "Plane-wave PAW DFT in our DFT code. rev-vdW-DF2 made the structures and vibrations, from starts that learned potentials proposed, and r²SCAN+rVV10, optB88-vdW and RPBE are single points on those structures. optB88-vdW is close kin to rev-vdW-DF2, so their agreement shows little. RPBE has no dispersion, so it binds large fragments too weakly, to the slab and to each other. A star marks what is adsorbed. Energies are electronic, with no zero-point energy unless they say so. PET-MAD ran with D3 dispersion. The slab is Mo100, with its lowest 50 atoms held, in a cell of 1.75 nm² by 27.5 Å, with a dipole correction. Its k-mesh is 2×2 shifted for structures and 3×3 for energies, which are extrapolated from a Gaussian smearing of 0.2 eV. Each energy had a search for lower electronic states. rev-vdW-DF2's also tested for a magnet, and the other methods have spin only where it found one. In a bond or a structure the slab's atoms are marked (s) and the layer's (l), and z is from the slab's highest atom under the layer alone. Atoms count as bonded within 1.22 times the sum of their covalent radii plus 0.1 Å, and hollows of different stacking aren't told apart. Wavenumbers are with the slab held still, so by the reduced mass the stretch of a bond to one of its atoms is too low, by up to about half where that atom is much the lighter. The layer is held still too, so the stretch of a heavy atom's bond to one of its light atoms can be several times too low. The layer's copies are spectators, and whatever the equation names is added to them. Every structure has that same count, which stay whole on the slab but are arranged anew, and its energy is taken against the layer alone, as its own search arranged it, which needn't be the lowest way. What is added can squeeze the spectators into the rest of a small cell, which can cost more than on a wide face at this coverage. Only a metal atom that is added, bare or in a complex, may bond to spectators, and not if one of its ligands is their like. Any other bond to one counts as another species, and so as another step. Whether such a layer would form, or last at a process's temperature, isn't tested here.", "the_layer_alone_in_rev-vdW-DF2": {"copies_by_their_bonds": {"O to 3 Mo": 16, "O to 4 Mo": 4}}, "known_errors": ["Against 9 binding energies of H, O and small molecules on Ru, Rh and Ir, derived from measurements, the mean absolute error was 0.33 eV (29% of the mean size) in rev-vdW-DF2, 0.49 (43%) in r²SCAN+rVV10, 0.33 (29%) in optB88-vdW and 0.29 (25%) in RPBE. In rev-vdW-DF2, all of them were too strong. RPBE's error is mostly that of NH₃ and two alkanes, which it binds too weakly or not at all. In rev-vdW-DF2, 7 differences between them of over 0.2 eV (0.61 on average) were 25% off, and 100% had the right sign. So rev-vdW-DF2 missed our pass mark (0.2 eV and 25%, with differences under 50% off and 85% right in sign). Trends between faces are barely tested. No measured case had a halogen, a precursor or a large ligand, or was on Mo or a compound.", "In all 26 whole reactions that were checked against tabulated enthalpies (of metal halides, carbonyls and RuO₄), all four methods put the way from the gaseous precursor to the film too far uphill, by a mean 1.6 to 1.9 eV a molecule (47% to 57% of the mean size). Their spread doesn't show this error, and how it's shared among the steps is unknown.", "That check is of clean faces. Among spectators only two values were checked, water's binding among O on Ru and CO's barrier to burning among O on Rh (with 0.44 of a layer, against the measured 0.5), and the mean absolute error was 0.18 eV (20% of the mean size) in rev-vdW-DF2, 0.33 (37%) in r²SCAN+rVV10, 0.18 (21%) in optB88-vdW and 0.27 (30%) in RPBE. These are too few for a pass.", "A lower arrangement may exist. A fragment that is no step's reactant has seldom had such a start.", "Of 161 random states and tops on covered faces, a search twice as long from another seed found one lower by over 0.1 eV for 29 (18%), by 1.12 eV at most, and only a higher one for 25. It found one for 1 of the 2 that had none.", "In 14 random cases with no spin in the narrower cells, VASP's r²SCAN+rVV10 gave the saddles' heights over their two ends within 0.008 eV of this program's on average (1.0% of their mean size), and 0.04 eV at worst."], "search": "The learned potential PET-MAD relaxed 56 starts, and then 32 changes to the lowest. The starts brought the free molecule down onto the layer or into a hole in it, or took its poses from the clean face, so a lower form may lie behind a barrier. One more had DFT's state on the clean face, held while the spectators settled. Some were set aside, as it broke up (10 starts); one of the slab's atoms left its site (1 start). Another learned potential relaxed the lowest again. DFT relaxed 6 of the proposed structures.", "reaction": "Mo((CH3)3CN)2Cl2(g) → Mo((CH3)3CN)2Cl2*", "its_energy_eV": {"covered": {"rev-vdW-DF2": -2.02, "r²SCAN+rVV10": -2.67, "optB88-vdW": -2.02, "RPBE": 2.14, "range": "4.81 eV, 217% of their mean size (0.65 eV without RPBE)", "signs": "differ, but only by RPBE's"}, "clean": {"rev-vdW-DF2": -5.53, "r²SCAN+rVV10": -6.12, "optB88-vdW": -5.54, "RPBE": -2.32}}, "rise_from_the_clean_face_eV": {"rev-vdW-DF2": 3.52, "r²SCAN+rVV10": 3.45, "optB88-vdW": 3.52, "RPBE": 4.46, "range": "1.01 eV, 27% of their mean size (0.07 eV without RPBE)", "signs": "agree"}, "entrance": "PET-MAD pressed the molecule through the layer onto the slab and lifted it off in several ways, and DFT relaxed only the highest point of the lowest one or two, with the height of its centre held and springs that keep its bonds from stretching far, which can raise it. A point whose layer then moved by over 0.8 Å is passed over, so the easiest way in may be lower. It lay 3.4 Å from the slab, and at -0.63 eV against the free molecule in rev-vdW-DF2. So no clear barrier over the gas was seen, but the potential may hide one further in.", "in_rev-vdW-DF2": {"bonded": "Mo to 3 Mo; N to 2 Mo (×2); Cl to 2 Mo; Cl to 3 Mo", "bonded_on_the_clean_face": "Mo to 3 Mo; N to 1 Mo (×2); Cl to 3 Mo (×2)", "bonds_to_the_slab_Å": {"Mo1–Mo(s)": [2.57, 2.67, 2.71], "N15–Mo(s)": [2.21, 2.23], "N29–Mo(s)": [2.18, 2.3], "Cl30–Mo(s)": [2.57, 2.7], "Cl31–Mo(s)": [2.54, 2.62, 2.81]}, "own_bonds_Å": {"C2–C6": 1.54, "C6–C7": 1.55, "Mo1–H9": 2.16, "C6–C11": 1.53, "Mo1–N15": 2.0, "C6–N15": 1.54, "C16–C20": 1.54, "C20–C21": 1.54, "C20–C25": 1.54, "Mo1–N29": 1.98, "C20–N29": 1.55, "Mo1–Cl30": 2.54, "Mo1–Cl31": 2.61}, "bader_charge_e": -1.2, "bader_charges_e": {"Mo1": 1.17, "C2": 0.03, "C6": 0.29, "C7": -0.0, "C11": 0.02, "N15": -1.12, "C16": 0.0, "C20": 0.27, "C21": 0.03, "C25": 0.01, "N29": -1.07, "Cl30": -0.49, "Cl31": -0.53}, "work_function_eV": {"the_layer_alone": 6.07, "with_it": 5.06}, "wavenumbers_cm-1": "63 87 91 110 130 147 151 166 173 177 179 187 203 220 229 236 237 260 267 274 278 289 304 319 360 381 397 401 406 426 432 494 503 515 525 605 623 733 738 789 804 888 893 894 905 929 939 998 1002 1003 1009 1130 1136 1169 1186 1188 1193 1340 1350 1352 1357 1379 1381 1386 1417 1426 1435 1436 1441 1445 1449 1457 1465 1471 1480 2812 2940 2943 2946 2955 2960 2975 3002 3002 3018 3021 3037 3037 3046 3069 3074 3076 3103", "to_the_nearest_spectators_Å": ["H26–O(l) 2.32", "N29–O(l) 2.54", "C2–O(l) 2.57"], "structure_Å": "Mo1 0.00 0.00 1.97; C2 2.84 2.80 3.54; H3 3.70 2.24 3.15; H4 2.89 3.84 3.20; H5 2.93 2.81 4.64; C6 1.50 2.11 3.23; C7 1.53 0.86 4.14; H8 1.39 1.16 5.19; H9 0.75 0.08 3.99; H10 2.50 0.36 4.04; C11 0.38 3.11 3.56; H12 -0.62 2.72 3.35; H13 0.51 4.02 2.96; H14 0.44 3.41 4.62; N15 1.25 1.56 1.82; C16 -1.67 0.29 4.58; H17 -1.13 -0.67 4.54; H18 -2.23 0.30 5.53; H19 -0.97 1.13 4.62; C20 -2.69 0.44 3.43; C21 -3.72 -0.68 3.66; H22 -4.58 -0.62 2.99; H23 -3.28 -1.68 3.57; H24 -4.09 -0.56 4.69; C25 -3.36 1.81 3.61; H26 -4.24 1.94 2.97; H27 -3.71 1.89 4.65; H28 -2.67 2.64 3.43; N29 -1.94 0.40 2.07; Cl30 -0.90 -2.35 2.34; Cl31 2.06 -1.60 1.95; Mo(s) -1.85 -1.09 0.31; Mo(s) 0.02 1.77 -0.03; Mo(s) 0.91 -0.96 -0.23; Mo(s) 2.60 1.70 0.07; Mo(s) -2.76 1.35 0.29; Mo(s) -0.93 -3.63 -0.03; Mo(s) 1.77 -3.55 -0.06; Mo(s) 3.60 -0.86 -0.04; O(l) -4.93 3.17 1.12; O(l) -4.31 0.52 1.16; O(l) 3.15 3.41 1.06"}, "doubts": ["Some of these results are doubtful; see the notes after them."], "notes_on_the_results": {"doubts": ["On PET-MAD 10 of 56 starts of Mo((CH3)3CN)2Cl2* broke up, so it may split where it reaches the slab, as most of those starts put it in a ready hole in the layer. Its state is only the lowest that stayed whole.", "In rev-vdW-DF2 1 of 5 starts of Mo((CH3)3CN)2Cl2* on the clean face didn't stay as they were. The lowest of those became Mo((CH3)3CN)2Cl* + Cl*, 0.01 eV below the given state, which may be short-lived.", "On PET-MAD 58 of 112 starts of Mo((CH3)3CN)2Cl2* on the clean face broke up, so it may split as it lands. Its state is only the lowest that stayed whole."]}, "run_times": ["a search for a fragment's layers with the learned potential PET-MAD (137 atoms): 3,365 s on 16 vCPUs (AMD EPYC).", "anneals by molecular dynamics, and relaxations with a learned potential, and not DFT (120 atoms): 127 s on one shared H100.", "relaxations with a learned potential, and not DFT, 2 runs (120 to 151 atoms): 2 s each on one shared H100.", "rev-vdW-DF2 relaxation of a slab in our DFT code, 11 runs (120 to 151 atoms): 97 to 3,448 s each on 16 vCPUs (AMD EPYC, Intel Xeon).", "rev-vdW-DF2 single point on a slab in our DFT code, with a search for lower electronic states, 2 runs (120 atoms): 64 to 420 s each on 16 vCPUs (AMD EPYC).", "a search for a fragment's poses with the learned potential PET-MAD (131 atoms): 2,173 s on 16 vCPUs (AMD EPYC).", "a search for a fragment's poses among spectators with the learned potential PET-MAD (151 atoms): 2,080 s on 16 vCPUs (Intel Xeon).", "a search for spectators' places around a held fragment with the learned potential PET-MAD (151 atoms): 226 s on 16 vCPUs (Intel Xeon).", "a run of our DFT code that needed more memory, 3 runs (120 to 151 atoms): 266 to 387 s each on 16 vCPUs (AMD EPYC, Intel Xeon).", "rev-vdW-DF2 single point on a slab in our DFT code, with a search for lower electronic states, 3 runs (120 to 151 atoms): 310 to 1,405 s each on 32 vCPUs (AMD EPYC, Intel Xeon).", "r²SCAN+rVV10 single point on a slab in our DFT code, with a search for lower electronic states, 3 runs (120 to 151 atoms): 423 to 1,531 s each on 16 vCPUs (AMD EPYC, Intel Xeon).", "optB88-vdW single point on a slab in our DFT code, with a search for lower electronic states, 3 runs (120 to 151 atoms): 142 to 505 s each on 16 vCPUs (AMD EPYC, Intel Xeon).", "RPBE single point on a slab in our DFT code, with a search for lower electronic states, 3 runs (120 to 151 atoms): 119 to 268 s each on 16 vCPUs (AMD EPYC, Intel Xeon).", "rev-vdW-DF2 force constants of an adsorbate by finite differences in our DFT code, 6 runs (151 atoms): 1,450 to 3,435 s each on 16 vCPUs (AMD EPYC, Intel Xeon).", "rev-vdW-DF2 relaxation with a molecule's height held in our DFT code, with the learned potential PET-MAD choosing the steps (151 atoms): 863 s on 16 vCPUs (Intel Xeon)."]}